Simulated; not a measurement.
{"formula": "Pb(OH)I", "space_group": "Pnma", "property": "point defect", "of": {"defect": "Cl on O's site"}, "method": {"name": "HSE06 supercell at one k-point, with the atoms held where r²SCAN left them after a search in PBEsol, and corrected for its size", "program": "VASP 6.6.1, with our DFT code for the band gap and the permittivities, and pydefect 0.10.1 for the correction"}, "notes": ["Charges from +3 to −1 were calculated, in a supercell of 64 atoms whose images lie 11.6 Å apart. There, at one mean-value k-point, away from Γ, VASP relaxed 17 defect structures with PBEsol, and then, with r²SCAN, the best at each charge that the defect held. A relaxation stops, often at its first step in the second functional, once it is predicted to gain under 4 meV more in the first or 8 meV in the second, and that gain is counted. One that runs out of steps may have up to 50 meV left. The size correction (after Kumagai and Oba) uses a static permittivity of 16 to 40 by axis.", "Only the nearest neighbours are listed, so longer bonds may be left out.", "In such a compound of Pb, HSE06's gap may be too wide as well as too narrow, and the levels' depths err with it.", "The remaining notes are on the crystal's structure and ground state.", "The gap in r²SCAN is typically 20 to 30% too narrow, by our tests.", "With spin–orbit coupling a gap in r²SCAN is usually too narrow, so it needn't be nearer the real one than the gap without."], "structure": {"cell": {"a": 7.915, "b": 4.233, "c": 10.557}, "sites": [["Pb", "4c", 0.1803, 0.25, 0.0794], ["O", "4c", 0.3858, 0.25, 0.4656], ["H", "4c", 0.3146, 0.25, 0.3911], ["I", "4c", 0.4483, 0.25, 0.8189]], "relaxed_in": "r²SCAN", "starting_structure": "a measured one from the Crystallography Open Database"}, "values": {"host_band_gap_eV": 3.68, "stable_charges": [1, -1], "transition_levels": [{"charges": "+1/-1", "above_valence_band_eV": 2.11, "below_conduction_band_eV": 1.57}]}, "ground_state": {"method": "r²SCAN", "program": "our DFT code", "energy_above_hull_meV_per_atom": 0, "magnetic_order": "none"}, "notes_on_the_results": {"notes": ["VASP then ran HSE06 on three of the defect's structures and on the perfect cell, with the atoms held. Those are the states that were stable in r²SCAN or might become so, and the hybrid hasn't tested any other charge. The valence-band top is the perfect cell's highest level, moved by r²SCAN's step from its k-point to the true top, and the gap of 3.7 eV is HSE06's by our DFT code. These values leave out spin–orbit coupling, which narrows the ground state's gap by 0.61 eV.", "As the Fermi level rises through the gap, the defect's charge goes from +1 to −1. (+1/−1) lies 2.11 eV above the valence-band top and 1.57 eV below the conduction-band bottom. It takes more than one electron at once (negative U), and there the charge 0 lies 0.63 eV higher.", "Counting from the valence-band top, the study from r²SCAN's energies, in the same gap, has (+1/−1) at 2.12 eV.", "At a charge of +1, it has 1 H at 1.49 Å, where O had 1 H at 0.97 Å, and lies 0.5 Å off the site, and one H atom has moved 1.3 Å away from the defect's site. At a charge of −1, it has 3 Pb at 2.81 to 2.88 Å and 2 O at 3.19 Å, where O had 1 H at 0.97 Å, 3 Pb at 2.38 to 2.49 Å and 2 O at 2.88 Å (of which 1 H is now 4.09 Å away), and lies 0.5 Å off the site, and one H atom has moved 3.7 Å away from the defect's site."], "on_the_method": {"known_error": "Twenty donors' levels were 0.13 eV from measured ones on average, but the eight deeper than 0.1 eV were 0.3 off and the worst 1.2."}}, "run_times": {"this_property": ["Our DFT code, r²SCAN single point, 2 runs (16 atoms): 9 s (36 k-points) and 16 s (120 k-points) on 4 vCPUs (AMD EPYC).", "Our DFT code, HSE06 single point with band energies (16 atoms, 20 k-points, bands at 7 k-points): 76 s on 16 vCPUs (Intel Xeon).", "Our DFT code, r²SCAN single point with band energies (16 atoms, 72 k-points, bands at 4 k-points): 9 s on 4 vCPUs (AMD EPYC).", "Our DFT code, r²SCAN DFPT Γ-point phonons, permittivity and Born charges with their ground state (16 atoms, 36 k-points, further k-points of its own for the field's response): 45 s on 16 vCPUs (AMD EPYC).", "Our DFT code, r²SCAN DFPT Γ-point phonons with their ground state (16 atoms, 120 k-points): 45 s on 16 vCPUs (AMD EPYC).", "pydefect, finite-size charge corrections, 20 runs: 1 to 4 s each on 4 vCPUs (AMD EPYC), summing to 48 s.", "Its runs, timed or not, include those on the perfect crystal, and the semilocal search for the defect's structures."]}}